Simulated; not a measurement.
{"formula": "Nb", "space_group": "P6_3/mmc", "property": "optical response and colour of a metal", "method": {"name": "r²SCAN", "program": "dft", "known_error": "In our tests on 21 metals, its reflectance near 633 nm missed the measured one by 4 percentage points in the median, but by 19 to 28 in copper, TiN and AuAl₂, and in an earlier test by 38 in VN."}, "notes": ["The spectrum is that of independent particles, without local fields or spin–orbit coupling. The free electrons' damping isn't calculated, but taken as 0.1 eV. The transitions between bands are smeared by 0.1 eV, and their lifetimes, which would smooth peaks and dips, are left out.", "A reflectance is a flat surface's at normal incidence, and the colour is that of its mirror reflection in daylight. They and ε are means over polarisations. The film is free-standing and has that mean ε, and the sunlight is AM1.5G. The sphere is far smaller than the wavelength, and a value for a range is a mean over photon energy.", "The lowest plasmon is taken as the first energy at which ε₁ rises through zero with an ε₂ under 2, or under 5 if that zero is sharp. The strongest peak of energy loss can lie far higher. Over 8 eV ε₁ often grazes zero, so the plasmon can be many eV wide, and another zero could have counted. Its energy hasn't been tested against measurement."], "caution": "The crystal's structure or ground state is in some doubt; see the notes after the results.", "values": {"unscreened_plasma_energy_of_free_electrons_eV": 3.14, "least_unscreened_plasma_energy_over_polarisations_eV": 2.85, "polarisation_of_plasmon_and_onset": "across c", "lowest_plasmon_eV": 20.32, "interband_onset_eV": null, "reflectance_percent": {"450 nm": 61, "550 nm": 65, "633 nm": 64, "650 nm": 64}, "permittivity_at_633_nm": {"ε1": 0.38, "ε2": 39}, "interband_ε2": {"0.5 eV": 65, "0.75 eV": 55, "1 eV": 60, "1.25 eV": 55, "1.5 eV": 51, "2 eV": 40, "3 eV": 20, "5 eV": 15}, "colour_CIELAB": {"L*": 84, "a*": -1, "b*": 3, "C*": 3}, "sunlight_absorbed_by_an_opaque_piece_percent": 36, "daylight_through_a_10_nm_film_percent": 12, "width_of_hyperbolic_range_eV": 0.0, "absorption_of_a_small_sphere_in_water_um2_per_um3": {"400 to 700 nm": 9.6, "700 to 1350 nm": 2.7}, "mean_interband_ε2_from_800_to_2500_nm": 56}, "measured": ["Measured on Nb (Im-3m): plasma energy 7.21 eV (from infrared Drude fit, optical).", "Measured on Nb (Im-3m): plasma energy 7.91 eV (from infrared Drude fit, optical)."], "structure": {"cell": {"a": 5.477, "c": 8.65}, "sites": [["Nb", "2a", 0, 0, 0], ["Nb", "4f", "1/3", "2/3", 0.062], ["Nb", "6h", 0.8292, 0.6584, 0.25]], "relaxed_in": "r²SCAN", "starting_structure": "a calculated one from the Alexandria database"}, "ground_state": {"method": "r²SCAN", "program": "dft", "energy_above_hull_meV_per_atom": 143, "magnetic_order": "none"}, "notes_on_the_results": {"notes": ["The free electrons' plasma energy is 3.14 eV (3.3 across c and 2.9 along c). The plasmon is given for light polarised across c, where the crystal conducts best. That polarisation's ε₁ first rises through zero at 0.56 eV, but with an ε₂ of 74 that is too damped to count as a plasmon. The lowest zero that is sharp, or has little loss, is the plasmon at 20.32 eV.", "For light polarised across c, the ε₂ of the transitions between bands is already over 1 at 0.3 eV, the lowest energy that is looked at, so no onset is given. A clear window, in which it stays under 1 just above the plasmon, is looked for only where the plasmon lies under 5 eV.", "At 633 nm, by axis, ε is 0.75 + 39i across c and −0.35 + 40i along c.", "The absorption of a small sphere of it in water has no strong, clear peak between 0.5 and 5 eV, but rises to 33 μm² per μm³ by 5 eV. The sphere's plasmon needs ε₁ near −3.5 and a small ε₂.", "From 1.54 eV to 1.91 eV, ε₁ is negative for one polarisation and positive for another, and that is the widest of several such stretches. But to count as hyperbolic it has to be larger in size than ε₂ in both, and no such range is 0.05 eV wide. Within that stretch it comes nearest at 1.60 eV, where ε is 3.9 + 45i across c and −5.0 + 54i along c.", "The remaining notes are on the crystal's structure and ground state.", "Another structure of this formula, a measured one (COD 9008546) in space group Im-3m, lies 143 meV per atom below the crystal."]}, "run_times": {"this_property": ["r²SCAN single point with independent-particle optics (12 atoms, 320 k-points, 206 bands, k·p interpolation between the k-points): 2.2 min on 4 vCPUs (AMD EPYC)."]}}